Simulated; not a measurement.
{"formula": "CuAlBr4", "space_group": "P-42c", "property": "point defect", "of": {"defect": "Mg on Cu's site"}, "method": {"name": "HSE06 supercell at one k-point, with the atoms held where r²SCAN+rVV10 left them after a search in PBEsol, and corrected for its size", "program": "VASP 6.6.1, with our DFT code for the band gap and the permittivities, and pydefect 0.10.1 for the correction"}, "notes": ["Charges from +1 to −1 were calculated, in a supercell of 48 atoms whose images lie 11.2 Å apart. There, at one mean-value k-point, away from Γ, VASP relaxed eleven defect structures with PBEsol, and then, with r²SCAN+rVV10, the best at each charge that the defect held. A relaxation stops, often at its first step in the second functional, once it is predicted to gain under 4 meV more in the first or 8 meV in the second, and that gain is counted. One that runs out of steps may have up to 50 meV left. The size correction (after Kumagai and Oba) uses a static permittivity of 4.6 to 5.6 by axis.", "This Mg has its usual valence at a charge of +1, so at −1 the last electrons may be trapped on the host's atoms beside it, or lie in its own 3s shell. Only the nearest neighbours are listed, so longer bonds may be left out.", "The remaining notes are on the crystal's structure and ground state.", "r²SCAN+rVV10 puts Cu's and Ag's filled d levels too high, so such a compound's gap is typically 1 to 2 eV too narrow, and can close."], "caution": "Some of these results are doubtful; see the notes after them.", "structure": {"cell": {"a": 5.617, "c": 10.573}, "sites": [["Cu", "2e", 0, 0, 0], ["Al", "2b", 0.5, 0, 0.25], ["Br", "8n", 0.2479, 0.265, 0.6267]], "relaxed_in": "r²SCAN+rVV10", "starting_structure": "a measured one from the Crystallography Open Database"}, "values": {"host_band_gap_eV": 3.99, "stable_charges": [1, -1], "transition_levels": [{"charges": "+1/-1", "above_valence_band_eV": 3.11, "below_conduction_band_eV": 0.88}]}, "ground_state": {"method": "r²SCAN+rVV10", "program": "our DFT code", "energy_above_hull_meV_per_atom": 0, "magnetic_order": "none"}, "notes_on_the_results": {"notes": ["VASP then ran HSE06 on four of the defect's structures and on the perfect cell, with the atoms held. Those are the states that were stable in r²SCAN or might become so, and the hybrid hasn't tested any other charge. The valence-band top is the perfect cell's highest level, moved by r²SCAN's step from its k-point to the true top, and the gap of 4.0 eV is HSE06's by our DFT code.", "As the Fermi level rises through the gap, the defect's charge goes from +1 to −1. (+1/−1) lies 3.11 eV above the valence-band top and 0.88 eV below the conduction-band bottom. It takes more than one electron at once (negative U), and there the charge 0 lies 0.19 eV higher.", "Counting from the valence-band top, the study from r²SCAN+rVV10's energies, in the same gap, has (+1/0) at 2.83 eV; (0/−1) unsettled at 3.41 eV. That study's energy at a charge of 0 isn't plain r²SCAN's, whose self-interaction tends to spread a carrier. The trapped electron's energy is taken from its orbital, as calculated in the same structure without that carrier. Not all of that study's levels are settled.", "At a charge of +1, it has 4 Br at 2.50 Å, where Cu had 4 Br at 2.44 Å. At a charge of −1, it has 4 Br at 2.42 to 2.82 Å and 1 Al at 2.66 Å, where Cu had 4 Br at 2.44 Å, and lies 0.8 Å off the site, and one Br atom has moved 1.2 Å off its site.", "With self-interaction taken out, the study in r²SCAN traps an electron 1.16 eV from the conduction-band bottom, at a charge of 0. Methods can differ by half an eV or more on such a carrier, even on one structure.", "HSE06 often makes so wide a gap too narrow, by a few tenths of an eV or, in the widest, by over 2 eV, so levels may lie further from one edge or both than is given, and one just inside the true gap may be missed."], "on_the_method": {"known_error": "Twenty donors' levels were 0.13 eV from measured ones on average, but the eight deeper than 0.1 eV were 0.3 off and the worst 1.2."}}, "run_times": {"this_property": ["Our DFT code, r²SCAN single point, 2 runs (12 atoms): 8 s (36 k-points) and 15 s (128 k-points) on 4 vCPUs (AMD EPYC).", "Our DFT code, r²SCAN single point with band energies, 3 runs (12 atoms): from 6 s (36 k-points, bands at 6 k-points) to 17 s (36 k-points, bands at 43 k-points) on 4 vCPUs (AMD EPYC), summing to 37 s.", "Our DFT code, HSE06 single point with band energies (12 atoms, 32 k-points, bands at 1 k-point): 52 s on 16 vCPUs (AMD EPYC).", "Our DFT code, r²SCAN DFPT Γ-point phonons, permittivity and Born charges with their ground state (12 atoms, 75 k-points, further k-points of its own for the field's response): 38 s on 16 vCPUs (AMD EPYC).", "pydefect, finite-size charge corrections, 16 runs: 1 to 2 s each on 4 vCPUs (AMD EPYC), summing to 29 s.", "Its runs, timed or not, include those on the perfect crystal, and the semilocal search for the defect's structures."]}}